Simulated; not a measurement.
{"formula": "RhSi", "space_group": "P2_1/c", "property": "relaxed structure and ground state", "method": {"name": "optB88-vdW", "program": "VASP 6.6.1", "in_general": "The crystal is relaxed with density functional theory in VASP, a plane-wave PAW code, using optB88-vdW, a nonlocal van der Waals functional, with spin. DFT starts from a learned potential's guess (PET-MAD or PET-OMat) where that lies near the starting structure, and from the starting structure too where the guess goes far. A few collinear magnetic orders are tried wherever a moment survives, and the relaxation keeps the starting symmetry unless such an order lowers it. All this is at 0 K, for perfectly ordered crystals, without zero-point energy, spin–orbit coupling or a Hubbard U. VASP gives the energies, forces and stresses, and our own optimiser moves the atoms and the cell, with the stress corrected for the finite cutoff."}, "values": {"volume_Å3_per_atom": 13.66, "density_g_per_cm3": 7.96, "formation_energy_eV_per_atom": -0.684, "band_gap_eV": 0.0, "magnetic_order": "none"}, "structure": {"cell": {"a": 4.622, "b": 4.585, "c": 5.665, "beta": 114.43}, "sites": [["Rh", "4e", 0.2007, 0.1408, 0.3762], ["Si", "4e", 0.2838, 0.6466, 0.5515]], "relaxed_in": "optB88-vdW", "starting_structure": "a measured one from the Crystallography Open Database", "before_relaxation": {"space_group": "P2_1/c", "cell": {"a": 4.588, "b": 4.568, "c": 5.535, "beta": 115.92}, "sites": [["Rh", "4e", 0.1994, 0.1499, 0.3994], ["Si", "4e", 0.303, 0.638, 0.606]]}}, "measured": ["Measured at an unlisted temperature: a = 4.588 Å, b = 4.568 Å, c = 5.535 Å and β = 115.92° (Schellenberg et al., Journal of the Less-Common Metals 109, 261, 1985; COD 1540903). The relaxed volume is 4.8% larger. In the measured cell, the relaxed fractional coordinates put every atom within 0.28 Å of its measured place."], "notes_on_the_results": {"notes": ["Relaxed RhSi: space group P2_1/c, 8 atoms in the primitive cell, 13.66 Å³ per atom, 7.96 g/cm³", "Neighbours: Rh has 7 Si (6 at 2.42 to 2.63 and 1 at 3.13 Å) and 6 Rh at 2.84 to 3.04 Å. Si has 7 Rh (6 at 2.42 to 2.63 and 1 at 3.13 Å) and 2 Si at 2.67 and 2.79 Å [2 more Si at 2.99 Å].", "DFT ends in this structure both from the starting structure and from a learned potential's guess.", "Formation energy: −0.684 eV per atom, from fcc Rh (space group Fm-3m) and Si (space group Fd-3m).", "Magnetism: no moments. No lower state came from starting with parallel spins.", "Band gap (optB88-vdW): none, as the valence and conduction bands overlap, by at least 0.45 eV. The density of states at the Fermi level, averaged over about 0.1 eV, is 0.09 per eV per atom."]}, "run_times": {"this_calculation": ["VASP, optB88-vdW single point, 5 runs (8 atoms): from 43 s (48 k-points, spin-polarised, light settings) to 1.9 min (420 k-points) on 16 vCPUs, summing to 5.5 min.", "The learned potential PET-OMat, finite-difference Hessian to precondition DFT's relaxation, 2 runs (8 atoms): 12 to 13 s each on 4 vCPUs (AMD EPYC).", "VASP, optB88-vdW relaxation, 2 runs (8 atoms): 4.2 min (72 k-points, 7 steps) and 4.5 min (192 k-points, 4 steps) on 16 vCPUs.", "VASP, optB88-vdW single point with band energies (8 atoms, 420 k-points, bands at 1,299 k-points): 5.3 min on 16 vCPUs (AMD EPYC).", "Together these used 5.2 vCPU-hours."]}}